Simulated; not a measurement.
{"formula": "HfFe3Zn9", "space_group": "C2/m", "property": "orbital make-up of the electronic states", "method": {"name": "r²SCAN, with Löwdin's projections of the states", "program": "our DFT code", "known_error": "In our tests on 61 crystals, our DFT code and VASP agreed within 0.05 eV on a centre and 1 point on a share nine times in ten, but another choice of orbitals often changes a share by 10 to 60% of itself, and typically moves a centre by 0.1 eV, or by 0.3 for an early metal's d and 0.7 for a metal's p."}, "notes": ["Our DFT code projects the states on free atoms' orbitals, made orthogonal by Löwdin's method, and our own script averages over energy, so counts and shares are approximate.", "A shell's centre is the mean energy of the middle 80% of its filled states, over all its element's atoms, and its marks are the means around their 10% and 90% points. Its count includes its share of the bonds, so a formally empty shell has one too.", "In our tests against measurement (in arXiv:1505.05245 and arXiv:2007.11150), r²SCAN put the d states of Zn and Cd 1.6 to 3.2 eV too high.", "Energies are from the Fermi level, and states are counted down to −12 eV, or −17 for Hf 5d and Zn 3d. A shell may have gaps between its marks, so its centre is a mean and needn't be a level. Weight in a distant band can pull a mark far out, and the centre too.", "Densities of states are of both spins, and are converged to about 5%, except beside narrow peaks and in dips. Those at the Fermi level are averaged over about 0.1 eV, so beside a steep edge they take in its tail.", "The rest of the states lies in shells that aren't named, such as most elements' outer s, or in no orbital, as between the atoms. Most metals' empty p shells aren't projected on, so their neighbours' counts and shares take in part of that weight.", "These states are calculated without spin–orbit coupling, which would split Hf 5d.", "The remaining notes are on the crystal's structure and ground state.", "r²SCAN puts the magnetic metals Cr, Fe and Co too low in energy beside many of their compounds, so one that has been made can seem unstable, most of all where that element is among its competing phases.", "r²SCAN can give a metal moments that are too large, or that the real one lacks, and can choose the wrong order."], "values": {"filled_shells": {"Hf 5d": {"electrons_per_atom": 3.6, "centre_eV": -2.17, "lower_mark_eV": -6.3, "upper_mark_eV": -0.4}, "Fe 3d": {"electrons_per_atom": 6.9, "centre_eV": -2.59, "lower_mark_eV": -4.5, "upper_mark_eV": -0.6}, "Zn 3d": {"electrons_per_atom": 10.0, "centre_eV": -7.56, "lower_mark_eV": -8.2, "upper_mark_eV": -7.0}}, "states_at_the_fermi_level_per_eV_per_atom": 0.38, "mean_states_per_eV_per_atom_in_ranges_from_the_fermi_level": {"−1.5 to 0 eV": 0.57, "−0.3 to 0 eV": 0.48, "0 to 0.3 eV": 0.38, "0 to 1.5 eV": 0.48}, "shares_at_the_fermi_level_percent": {"Fe 3d": 49, "Hf 5d": 15, "Zn 3d": 2, "the rest": 35}, "states_at_the_fermi_level_per_eV_per_atom_of_its_element": {"Hf 5d": 0.74, "Fe 3d": 0.81, "Zn 3d": 0.01}}, "structure": {"cell": {"a": 5.03, "b": 12.085, "c": 6.501, "beta": 111.71}, "sites": [["Hf", "2a", 0, 0, 0], ["Fe", "2c", 0, 0, 0.5], ["Fe", "4e", 0.25, 0.25, 0], ["Zn", "2d", 0, 0.5, 0.5], ["Zn", "8j", 0.1089, 0.3911, 0.216], ["Zn", "8j", 0.1572, 0.1716, 0.3388]], "relaxed_in": "r²SCAN", "starting_structure": "a calculated one from the Alexandria database"}, "ground_state": {"method": "r²SCAN", "program": "our DFT code", "energy_above_hull_meV_per_atom": 73, "magnetic_order": "ferrimagnetic"}, "notes_on_the_results": {"notes": ["Within 1.5 eV of the Fermi level the density of states, per eV and atom and averaged over about 0.1 eV, is highest (0.67) at +0.70 eV. Within 1.5 eV of the Fermi level it is lowest (0.37) at +0.10 eV."]}, "run_times": {"this_property": ["Our DFT code, r²SCAN single point with density of states (13 atoms, 384 k-points, 2,475-point k-mesh for the density of states, spin-polarised): 4.5 min on 16 vCPUs (Intel Xeon)."]}}